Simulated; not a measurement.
{"formula": "LaCuOS", "space_group": "P4/nmm", "property": "vacancy", "of": {"defect": "S vacancy", "charge": 0}, "method": {"name": "r²SCAN supercell, relaxed in a fixed cell", "program": "dft", "known_error": "In 25 pure metals the vacancy's energy was 0.3 eV from the measured one on average and up to 1.1 eV off, and five vacancies other than O's in compounds with a gap were 0.2 to 1.1 eV too low; no alloy or metallic compound was checked, and of magnetic compounds only two oxides, whose O vacancies were 0.3 and 0.9 eV too high."}, "notes": ["It is in a supercell of 64 atoms that repeats every 11.3 Å.", "In the compound the chemical potential of S is at most its element's, and wherever it is lower, the vacancy costs less by as much.", "Only the neutral defect was calculated, though in a crystal with a gap a charged one may cost less.", "The remaining notes are on the crystal's structure and ground state.", "r²SCAN puts Cu's and Ag's filled d levels too high, so such a compound's gap is typically 0.6 to 1.1 eV too narrow, and can close."], "structure": {"origin_choice": 2, "cell": {"a": 3.98, "c": 8.536}, "sites": [["La", "2c", 0.25, 0.25, 0.3515], ["Cu", "2a", 0.75, 0.25, 0], ["O", "2b", 0.75, 0.25, 0.5], ["S", "2c", 0.25, 0.25, 0.8419]], "relaxed_in": "r²SCAN", "starting_structure": "a measured one from the Crystallography Open Database"}, "values": {"formation_energy_with_its_atom_put_in_its_element_eV": 3.06, "the_same_with_no_atom_moved_eV": 3.62, "element_as": "orthorhombic S₈ (space group Fddd)", "change_of_net_moment_muB": 0.0}, "ground_state": {"method": "r²SCAN", "program": "dft", "energy_above_hull_meV_per_atom": 0, "magnetic_order": "none"}, "notes_on_the_results": {"notes": ["Relaxing moves the nearest atoms: 4 Cu by 0.02 to 0.52 Å inwards. The only distance that shortens by 0.4 Å or more, to under 3.6 Å, is Cu–Cu, from 3.98 to 2.63 Å.", "The crystal's gap in r²SCAN is 1.93 eV, and the vacancy leaves no level deep in it, and no free electrons or holes. Its filled levels lie in the valence band or near it, so any electrons that it frees lie that low, which doesn't rule out a deep donor.", "A learned potential (PET-OMat) gave DFT its first guess. It also pushed the atoms around this vacancy to look for other minima, and the lowest that it reached in that way led DFT to the form that counts. Such a search can miss a still lower one. Also relaxed: the same site from its first guess, 0.06 eV higher (its largest move is Cu's 0.27 Å and its shortest new contact is Cu–Cu at 3.46 Å)."]}, "run_times": {"this_property": ["The learned potential PET-OMat, relaxations of a supercell with a vacancy (63 atoms, 1 defect position): 72 s on 16 vCPUs (AMD EPYC).", "r²SCAN relaxation in a fixed cell, 3 runs (2×2×2 k-mesh): from 21 s (63 atoms, 5 steps) to 35 s (63 atoms, 6 steps) on 16 vCPUs (AMD EPYC), summing to 87 s.", "r²SCAN single point, 6 runs (63 atoms): from 22 s (16 k-points) to 30 s (2×2×2 k-mesh, spin-polarised) on 16 vCPUs (AMD EPYC), summing to 2.6 min.", "r²SCAN single point, 3 runs: from 6 s (8 atoms, 64 k-points) to 40 s (63 atoms, 2×2×2 k-mesh) on 4 vCPUs (AMD EPYC), summing to 55 s.", "Together these used 88 vCPU-minutes.", "Its runs, timed or not, include those on the perfect crystal, but not any shared ones behind its element's energy."]}}